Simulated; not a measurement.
{"formula": "Y4Pd3Ag", "space_group": "Pmm2", "property": "plasma frequency and Fermi velocity", "method": {"name": "r²SCAN", "program": "The DFT code and BoltzTraP2 26.3.1", "known_error": "In our tests on 28 metals, its plasma frequencies missed the measured ones by 13% in the median and were mostly too high, most of all in the magnets Fe and FeSn, at 1.7 and 2.6 times the measured."}, "notes": ["BoltzTraP2 interpolated the bands from 509 irreducible k-points. The sums over the Fermi surface are at 300 K, without spin–orbit coupling. The plasma frequency is Drude's, unscreened. All electrons are taken to have one mean free path λ, which isn't calculated. Correlations that make electrons heavier are left out."], "values": {"plasma_frequency_eV": 4.16, "rms_fermi_velocity_1e5_m_per_s": 4.85, "resistivity_times_mean_free_path_1e-16_ohm_m2": 14.9, "lowest_plasma_frequency_eV": 3.14, "highest_plasma_frequency_eV": 4.99, "resistivity_times_mean_free_path_along_best_axis_1e-16_ohm_m2": 10.8, "resistivity_times_mean_free_path_along_worst_axis_1e-16_ohm_m2": 28.1}, "structure": {"cell": {"a": 3.736, "b": 4.637, "c": 10.562}, "sites": [["Y", "1a", 0, 0, 0], ["Y", "1b", 0, 0.5, 0.285], ["Y", "1c", 0.5, 0, 0.5035], ["Y", "1d", 0.5, 0.5, 0.7696], ["Pd", "1a", 0, 0, 0.725], ["Pd", "1b", 0, 0.5, 0.5546], ["Pd", "1c", 0.5, 0, 0.2231], ["Ag", "1d", 0.5, 0.5, 0.0584]], "relaxed_in": "r²SCAN", "starting_structure": "a calculated one from the Alexandria database"}, "ground_state": {"method": "r²SCAN", "program": "dft", "energy_above_hull_meV_per_atom": 6, "magnetic_order": "none"}, "notes_on_the_results": {"notes": ["The plasma frequency is 4.99 eV along b, 4.16 along a and 3.14 along c, with a root mean square of 4.16. On their own k-mesh, these sums have 0.65 states per eV and atom at the Fermi level.", "The resistivity times λ is 10.8 × 10⁻¹⁶ Ω m² along b, 13.6 along a and 28.1 along c, with a harmonic mean of 14.9."]}, "run_times": {"this_property": ["r²SCAN single point with band energies (8 atoms, 252 k-points, bands at 80 k-points): 31 s on 4 vCPUs (AMD EPYC).", "r²SCAN single point with band energies, 4 runs (8 atoms, 252 k-points): from 12 s (bands at 204 k-points) to 25 s (bands at 320 k-points) on 16 vCPUs (AMD EPYC), summing to 78 s.", "BoltzTraP2, band interpolation and Boltzmann transport, 3 runs (8 atoms, 6 bands): from 4 s (204 irreducible k-points) to 5 s (509 irreducible k-points) on 4 vCPUs (AMD EPYC), summing to 14 s.", "Together these used 24 vCPU-minutes."]}}